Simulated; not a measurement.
{"formula": "Ca4Zn2In", "space_group": "R-3m", "property": "electric field gradients and quadrupole couplings", "method": {"name": "r²SCAN", "program": "dft", "known_error": "In our tests on 74 crystals, 83 quadrupole couplings of various elements lay typically 10% from the measured ones, and within 25% four times in five, though small ones can be far off."}, "notes": ["The gradients are for atoms at rest. Vzz is the tensor's principal value of largest size. A coupling is the size of eQVzz/h, for the isotope's tabulated quadrupole moment Q (Stone, IAEA, INDC(NDS)-0833, 2021). A site's number counts its element's sites in the structure's order.", "Spin–orbit coupling is left out, which can move the gradients at and beside In. In our tests it moved some heavy elements' by next to nothing, and Bi's in Bi₂Se₃ by over half."], "caution": "Some of these results are doubtful; see the notes after them.", "values": {"sites": {"Ca1": {"Vzz_1e21_V_per_m2": -2.01, "asymmetry": 0.0, "isotope": "43Ca", "quadrupole_coupling_size_MHz": 1.98, "highest_NQR_line_MHz": 0.425}, "Ca2": {"Vzz_1e21_V_per_m2": 1.34, "asymmetry": 0.0, "isotope": "43Ca", "quadrupole_coupling_size_MHz": 1.33, "highest_NQR_line_MHz": 0.284}, "Zn": {"Vzz_1e21_V_per_m2": -0.83, "asymmetry": 0.0, "isotope": "67Zn", "quadrupole_coupling_size_MHz": 2.44, "highest_NQR_line_MHz": 0.733}, "In": {"Vzz_1e21_V_per_m2": -0.66, "asymmetry": 0.0, "Vzz_axis": "along c (towards a neighbouring Ca)", "isotope": "115In", "quadrupole_coupling_size_MHz": 12.4, "highest_NQR_line_MHz": 2.07}}}, "structure": {"cell": {"a": 5.233, "c": 25.562}, "sites": [["Ca", "6c", 0, 0, 0.1275], ["Ca", "6c", 0, 0, 0.3796], ["Zn", "6c", 0, 0, 0.2529], ["In", "3a", 0, 0, 0]], "relaxed_in": "r²SCAN", "starting_structure": "a calculated one from the Alexandria database"}, "ground_state": {"method": "r²SCAN", "program": "dft", "energy_above_hull_meV_per_atom": 94, "magnetic_order": "none"}, "notes_on_the_results": {"notes": ["By Löwdin's projections, In's p orbital along the axis of Vzz holds 1.04 electrons, and the two across it 1.01 each on average. These counts move charge from anions to cations, so they compare only between sites with like neighbours, and to about 0.03 electron. In our tests an imbalance of under 0.2 electron followed the gradient poorly.", "At Ca1, Ca2 and Zn, a coarser mesh of k-points may change the gradient by up to a quarter, or by 0.04 × 10²¹ V/m² where it is small."]}, "run_times": {"this_property": ["r²SCAN single point with electric field gradients (7 atoms, 2,048 k-points): 15 s on 16 vCPUs (AMD EPYC).", "r²SCAN single point with electric field gradients (7 atoms, 864 k-points): 18 s on 4 vCPUs (AMD EPYC).", "r²SCAN single point (7 atoms, 500 k-points): 17 s on 4 vCPUs (AMD EPYC).", "Together these used 6.3 vCPU-minutes."]}}